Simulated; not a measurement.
{"formula": "BN", "space_group": "Fmm2", "property": "quasiparticle band gap", "method": {"name": "G₀W₀ from r²SCAN, without phonons or spin–orbit coupling", "program": "dft", "known_error": "In our tests on 44 semiconductors without heavy atoms, none an oxide, G₀W₀ from r²SCAN missed the measured band gap by 0.15 eV on average, and was more often too wide."}, "notes": ["Excitons absorb light below this gap: by some tens of meV in a covalent semiconductor, by up to several tenths of an eV in an oxide, and by 1 to 4 eV where molecular ions or separate groups, such as NO₂⁻ or VO₄³⁻, hold them.", "The DFT code gives the quasiparticle levels, and our own scripts extrapolate them in plane waves and k-points and interpolate them onto a denser mesh of k-points.", "Coordinates of k are in the reciprocal axes of the conventional cell."], "structure": {"cell": {"a": 2.502, "b": 6.587, "c": 4.327}, "sites": [["B", "4a", 0, 0, 0], ["N", "4a", 0, 0, 0.3335]], "relaxed_in": "r²SCAN+rVV10", "starting_structure": "a calculated one from the Materials Project"}, "values": {"band_gap_eV": 5.47, "gap_type": "indirect", "valence_top_at": "near k = (0.27, 0, 1)", "conduction_bottom_at": "zone-boundary point k = (0, 1, 1)", "least_direct_gap_eV": 6.75, "least_direct_gap_at": "near k = (0.65, 0, 0)", "numerical_error_eV": 0.06, "quasiparticle_weight_at_valence_top": 0.8, "quasiparticle_weight_at_conduction_bottom": 0.84, "gap_between_the_same_states_in_r²SCAN_eV": 3.94, "gap_between_the_same_states_with_bare_exchange_eV": 11.4}, "measured": ["Measured on BN (phase not stated): band gap 5.9 eV (298 K).", "Measured on BN (phase not stated): band gap 6.0 eV (indirect).", "Measured on BN (phase not stated): band gap 6.4 eV (300 K, indirect).", "Measured on BN (hexagonal (h-BN), P63/mmc): smallest direct gap 6.4 eV (film, 300 K, photocurrent spectroscopy).", "Measured on BN (hexagonal (layered), P63/mmc): smallest direct gap 6.42 eV (film, 300 K, photocurrent excitation spectroscopy)."], "ground_state": {"method": "r²SCAN+rVV10", "program": "dft", "energy_above_hull_meV_per_atom": 0, "band_gap_eV": 3.89, "magnetic_order": "none"}, "notes_on_the_results": {"notes": ["G₀W₀ starts from r²SCAN without rVV10, whose gap on this structure is 3.94 eV.", "On 512 k-points, with the screening and the empty bands cut off at 100 eV, G₀W₀'s gap is an unconverged 4.99 eV. Extrapolating the mesh, from 192 and 512 points, changes that by 0.00 eV. Extrapolating the basis, by runs with harder PAW files and cutoffs of up to 600 eV on a coarser mesh, changes it by +0.48 eV. The numerical error is about ±0.06 eV, mostly from the basis."]}, "run_times": {"this_property": ["G₀W₀@r²SCAN quasiparticle energies with their ground state, 6 runs (2 atoms): from 5 s (24 k-points, 44 bands, 100 eV screening cutoff) to 20 s (24 k-points, 599 bands, 600 eV screening cutoff) on 4 vCPUs (AMD EPYC), summing to 64 s.", "r²SCAN+rVV10 single point with band energies (2 atoms, 480 k-points, bands at 83 k-points): 4 s on 4 vCPUs (AMD EPYC).", "Together these used 4.5 vCPU-minutes."]}}